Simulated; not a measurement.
{"formula": "Ba2Pd2Au15", "space_group": "R-3m", "property": "relaxed structure and formation energy", "method": {"name": "r²SCAN", "program": "dft", "known_error": "On alloys and other crystals with few anions or none in our tests, it missed measured formation enthalpies by 0.05 eV per atom and volumes by 1.5% on average. Its competing phases and elements may have used any of our builds. Put on one zero, their energies agreed within 0.13 meV per atom in nine of ten, but about one magnetic run in fifty ended in another state."}, "notes": ["A learned potential took the relaxation's first steps, and DFT finished it. No distortion of lower symmetry was looked for, except any that an order of spins or orbitals brings, so the crystal may be unstable against one.", "The values with spin–orbit coupling rest on a further run, with no atom moved. All the others leave it out.", "The hull is built from a list of measured and predicted phases of these elements, in the same method. Most of those were relaxed by a learned potential and then loosely by DFT, which in a few left the potential's cell as it was.", "In our tests the cohesive energies of 22 transition metals missed by 0.4 eV per atom on average, and a compound carries its elements' errors in proportion.", "The states at the Fermi level are averaged over about 0.1 eV.", "A label such as Au1 counts that element's sites, in the structure's order.", "The formation energy is relative to bcc Ba, fcc Pd (ferromagnetic in r²SCAN, unlike the real metal; the moments lower that metal by about 10 meV per Pd atom) and fcc Au.", "Our list of phases has no other structure of this formula, so none was compared."], "structure": {"cell": {"a": 9.706, "c": 14.032}, "sites": [["Ba", "6c", 0, 0, 0.3348], ["Pd", "6c", 0, 0, 0.0971], ["Au", "9d", 0.5, 0, 0.5], ["Au", "18f", 0.2955, 0, 0], ["Au", "18h", 0.1662, 0.8338, 0.486]], "relaxed_in": "r²SCAN", "before_relaxation": {"source": "a calculated one from the Alexandria database", "space_group": "R-3m", "cell": {"a": 9.801, "c": 14.185}, "sites": [["Ba", "6c", 0, 0, 0.335], ["Pd", "6c", 0, 0, 0.0971], ["Au", "9d", 0.5, 0, 0.5], ["Au", "18f", 0.2966, 0, 0], ["Au", "18h", 0.1663, 0.8337, 0.4862]]}}, "values": {"formation_energy_eV_per_atom": -0.325, "energy_above_hull_meV_per_atom": 19, "cohesive_energy_eV_per_atom": 3.67, "band_gap_eV": 0.0, "states_at_fermi_level_per_eV_per_atom": 0.28, "unenhanced_sommerfeld_coefficient_mJ_per_K2_per_mol_of_atoms": 0.65, "density_g_per_cm3": 14.98, "volume_Å3_per_atom": 20.08, "magnetic_order": "none", "formation_energy_with_spin_orbit_eV_per_atom": -0.33, "band_gap_with_spin_orbit_eV": 0.0, "states_at_fermi_level_with_spin_orbit_per_eV_per_atom": 0.28, "dimensions_of_bonding": 3, "is_polar": false, "nearest_neighbours_Å": {"Pd–Pd": 2.73, "Au–Au": 2.76, "Ba–Pd": 3.33}, "neighbours": {"Ba": "1 Pd at 3.33 Å and 18 Au at 3.43 to 3.76 Å", "Pd": "1 Pd at 2.73 Å, 12 Au (3 at 2.97, 3 at 3.04 and 6 at 3.18 Å) and 1 Ba at 3.33 Å", "Au1": "8 Au (4 at 2.76 and 4 at 2.81 Å), 2 Pd at 2.97 Å and 2 Ba at 3.66 Å [icosahedron]", "Au2": "8 Au at 2.76 to 2.93 Å, 2 Pd at 3.18 Å and 2 Ba at 3.43 Å [distorted icosahedron]", "Au3": "8 Au at 2.81 to 2.93 Å, 1 Pd at 3.04 Å and 3 Ba (1 at 3.51, 1 at 3.55 and 1 at 3.76 Å)"}, "lowest_mixture_of_other_formulas": [{"formula": "BaAu5", "space_group": "P6/mmm", "share_of_atoms": 0.617, "formation_energy_eV_per_atom": -0.486, "structure_is_from": "the Materials Project"}, {"formula": "Pd3Au8", "space_group": "C2/m", "share_of_atoms": 0.368, "formation_energy_eV_per_atom": -0.099, "structure_is_from": "Alexandria"}, {"formula": "BaPd2Au3", "space_group": "P6/mmm", "share_of_atoms": 0.014, "formation_energy_eV_per_atom": -0.552, "structure_is_from": "Alexandria"}], "energy_above_that_mixture_meV_per_atom": 19}, "notes_on_the_results": {"notes": ["The relaxed crystal is itself among the listed phases, one from Alexandria.", "No lower state came from starting with parallel spins."]}, "run_times": {"relaxation_and_ground_state": ["The learned potential PET-MAD, first guess at the structure, which DFT may not use (19 atoms): 11 s on 4 vCPUs (Intel Xeon).", "r²SCAN single point, 2 runs (19 atoms): 30 s (108 k-points, light settings) and 40 s (32 k-points, spin-polarised) on 4 vCPUs (Intel Xeon).", "r²SCAN single point, 3 runs (19 atoms): from 11 s (108 k-points, spin-polarised, light settings) to 25 s (256 k-points) on 16 vCPUs (Intel Xeon), summing to 50 s.", "r²SCAN relaxation (19 atoms, 108 k-points, 5 steps): 29 s on 16 vCPUs (Intel Xeon).", "r²SCAN single point with band energies (19 atoms, 112 k-points, bands at 101 k-points): 38 s on 16 vCPUs (Intel Xeon).", "r²SCAN single point with density of states (19 atoms, 50 k-points, 400-point k-mesh for the density of states): 25 s on 16 vCPUs (Intel Xeon).", "r²SCAN+SOC single point with density of states (19 atoms, 50 k-points, 400-point k-mesh for the density of states): 64 s on 16 vCPUs (Intel Xeon).", "Together these used 60 vCPU-minutes."]}}